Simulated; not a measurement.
{"step": "SiHF* → SiH* + F*", "face": "NiSi₂(111)", "about": "Part of a network of reactions for the thermal atomic layer deposition of NiSi2 on itself. The slab was cut from the crystal at rev-vdW-DF2's lattice (a = 5.437 Å), and is 10.9 Å thick, with its lowest 50% of atoms held and Si outermost. In rev-vdW-DF2 it had the lowest surface energy of 18 endings of 9 low-index faces that aren't polar, each in its smallest cell, at chemical potentials midway between those of the film's equilibria with its two neighbouring solids. In rev-vdW-DF2's tests of this slab with Cl, CO and an adatom, a finer k-mesh than the energies' moved an energy of adsorption by up to 0.02 eV (2.5%), a wider cell (where the site was the same) by 0.009 eV (1.1%), and more held layers by 0.01 eV (1.2%), where the percentages are of those energies' mean size.", "method": "Plane-wave PAW DFT in our DFT code. rev-vdW-DF2 made the structures and vibrations, from starts that learned potentials proposed, and r²SCAN+rVV10, optB88-vdW and RPBE are single points on those structures. optB88-vdW is close kin to rev-vdW-DF2, so their agreement shows little, and RPBE has no dispersion, so it binds large fragments too weakly. A star marks what is adsorbed. Each fragment is alone in its cell on a clean face, where a film that grows is crowded and rough. Energies are electronic, with no zero-point energy unless they say so. The slab is Ni36Si72, with its lowest 54 atoms held, in a cell of 1.15 nm² by 27.5 Å, with a dipole correction. Its k-mesh is 2×2 shifted for structures and 3×3 shifted for energies, which are extrapolated from a Gaussian smearing of 0.2 eV. Each energy had a search for lower electronic states. rev-vdW-DF2's also tested for a magnet, and the other methods have spin only where it found one. Wavenumbers are with the slab held still, so by the reduced mass the stretch of a bond to one of its atoms is too low, by up to about half where that atom is much the lighter. Reactants and products are each at their lowest found, and apart, from runs that aren't among those timed here. Atoms count as bonded within 1.22 times the sum of their covalent radii plus 0.1 Å, and hollows of different stacking aren't told apart.", "search": "The learned potential PET-MAD began 18 scans and 40 guesses with the bonds half made, and refined the lowest, which it also tried at 24 other places. Another learned potential climbed from 32 copies of the lowest tops. DFT tried 1 of the lowest paths, and a lower one may exist. Moves between sites and conformers are taken to be faster than the step. One calculator jumped between all these structures, which is the likely cause of any warning on its trajectory's energy.", "known_errors": ["Against 15 barriers of small molecules on Ru, Rh, Ir and NiAl, derived from measurements (three are those of functionals that match molecular beams, one of them RPBE), the mean absolute error was 0.41 eV (46% of the mean size) in rev-vdW-DF2, 0.50 (55%) in r²SCAN+rVV10, 0.35 (39%) in optB88-vdW and 0.16 (18%) in RPBE. On average rev-vdW-DF2 put the 7 from the gas 0.56 eV (77%) too low, the 5 splittings on the surface 0.29 eV (31%) too low and the 3 recombinations 0.28 eV (22%) too high. In rev-vdW-DF2, 29 differences between them of over 0.2 eV (0.87 on average) were 58% off, and 86% had the right sign. So rev-vdW-DF2 missed our pass mark (0.2 eV and 25%, with differences under 50% off and 85% right in sign). RPBE met it. Trends between faces are barely tested. No measured case had a halogen, a precursor or a large ligand, or was on Mo or a silicide.", "A random 162 steps were searched again on PET-MAD alone, about three times as hard and from another seed. In rev-vdW-DF2 its top was over 0.1 eV lower (about 14% of a typical barrier) in 24, and that much higher in 11. Only 10 of the lower ones were converged saddles that lead to the products, and those were at most 0.5 eV lower.", "As a test of the program alone, VASP made r²SCAN+rVV10 single points on the same structures for 1099 steps of smaller fragments without spin. Its barriers differed from our DFT code's by a mean 0.004 eV (0.6% of their mean size), and by at most 0.03."], "outcome": "The top is a saddle that was converged on DFT's forces, with a negative curvature along its mode. DFT relaxations from its two sides gave the structures before and after it. Those could stop at 0.05 eV/Å, so either may be a shelf and no true minimum.", "top_above_the_reactants_eV": {"rev-vdW-DF2": 0.65, "r²SCAN+rVV10": 0.61, "optB88-vdW": 0.7, "RPBE": 0.75, "range": "0.14 eV, 21% of their mean size (0.09 eV without RPBE)"}, "reaction_energy_eV": {"rev-vdW-DF2": -0.25, "r²SCAN+rVV10": -0.34, "optB88-vdW": -0.23, "RPBE": -0.23, "range": "0.11 eV, 42% of their mean size (0.11 eV without RPBE)", "signs": "agree"}, "rates": {"about": "By transition-state theory, at kT/h over the highest in free energy of the top and the two sides, with no tunnelling, diffusion or count of equivalent paths. Where two fragments meet, a constant is per site, and is to be multiplied by both coverages. The adsorbate's atoms vibrate harmonically on a rigid slab, with imaginary modes and those under 50 cm⁻¹ raised to that, which understates the entropy of what is loosely bound.", "°C": [200, 300, 400], "forward": {"rev-vdW-DF2_zero_point_change_to_the_top_eV": -0.03, "rev-vdW-DF2_prefactor_over_the_top_at_300_°C_per_s": "2.4e+12", "log10_rate_constant_per_s": {"rev-vdW-DF2": [5.8, 7.0, 7.8], "r²SCAN+rVV10": [6.3, 7.4, 8.1], "optB88-vdW": [5.3, 6.6, 7.5], "RPBE": [4.7, 6.1, 7.1], "range": [1.6, 1.3, 1.0], "range_without_RPBE": [1.0, 0.8, 0.6]}}, "backward": {"rev-vdW-DF2_zero_point_change_to_the_top_eV": 0.0, "rev-vdW-DF2_prefactor_over_the_top_at_300_°C_per_s": "2.6e+12", "log10_rate_constant_per_s": {"rev-vdW-DF2": [2.7, 4.4, 5.6], "r²SCAN+rVV10": [2.3, 4.1, 5.3], "optB88-vdW": [2.5, 4.2, 5.5], "RPBE": [2.0, 3.8, 5.1], "range": [0.7, 0.6, 0.5], "range_without_RPBE": [0.4, 0.3, 0.3]}}}, "in_rev-vdW-DF2": {"apart": {"SiHF*": "Si to 1 Ni and 2 Si", "F*": "F to 1 Si", "SiH*": "Si to 1 Ni and 2 Si"}, "along_the_path": {"before": {"eV_against_the_top_on_the_structures_mesh": -0.59, "parting_F1–Si2_Å": 1.61, "bonded": "Si to 1 Ni and 2 Si"}, "top": {"eV_against_the_top_on_the_structures_mesh": 0.0, "parting_F1–Si2_Å": 1.97, "bonded": "F to 1 Si; Si to 1 Ni and 2 Si"}, "after": {"eV_against_the_top_on_the_structures_mesh": -0.69, "parting_F1–Si2_Å": 3.37, "bonded": "F to 1 Si; Si to 1 Ni and 2 Si"}}, "at_the_top": {"bonds_to_the_slab_Å": {"F1–Si(s)": [1.83], "Si2–Ni(s)": [2.37], "Si2–Si(s)": [2.4, 2.4]}, "own_bonds_Å": {"F1–Si2": 1.97, "Si2–H3": 1.5}, "bader_charge_e": -0.39, "bader_charges_e": {"F1": -0.9, "Si2": 1.1, "H3": -0.59}, "work_function_eV": {"clean": 4.74, "with_it": 4.67}, "d_band_centre_of_the_bonded_atoms_when_clean_eV": -2.67, "largest_move_of_a_slab_atom_Å": 0.21, "wavenumbers_cm-1": "179i 121 147 258 285 376 480 709 2106", "structure_Å": "F1 0.00 0.00 1.65; Si2 1.69 0.98 1.41; H3 1.78 1.04 2.90; Si(s) -0.57 -0.32 -0.06; Ni(s) 1.30 0.75 -0.91; Si(s) 1.39 2.98 0.12; Si(s) 3.27 -0.27 0.11"}}, "run_times": ["a search for a fragment's poses with the learned potential PET-MAD (111 atoms): 263 s on 16 vCPUs (Intel Xeon).", "a search for a step's saddles with the learned potential PET-MAD (111 atoms): 659 s on 16 vCPUs (AMD EPYC).", "rev-vdW-DF2 search for a saddle and its ends in our DFT code, with the learned potential PET-MAD choosing the steps (111 atoms): 353 s on 16 vCPUs (AMD EPYC).", "rev-vdW-DF2 relaxation of a slab in our DFT code (108 atoms): 33 s on 16 vCPUs (AMD EPYC).", "rev-vdW-DF2 single point on a slab in our DFT code, with a search for lower electronic states, 3 runs (108 to 111 atoms): 26 to 693 s each on 16 vCPUs (AMD EPYC, Intel Xeon).", "r²SCAN+rVV10 single point on a slab in our DFT code, with a search for lower electronic states, 2 runs (108 to 111 atoms): 128 to 164 s each on 16 vCPUs (AMD EPYC).", "optB88-vdW single point on a slab in our DFT code, with a search for lower electronic states, 2 runs (108 to 111 atoms): 42 to 47 s each on 16 vCPUs (AMD EPYC).", "RPBE single point on a slab in our DFT code, with a search for lower electronic states, 2 runs (108 to 111 atoms): 44 to 45 s each on 16 vCPUs (AMD EPYC).", "searches for saddles and their ends with a learned potential, and not DFT (111 atoms): 6 s on one shared H100.", "rev-vdW-DF2 force constants of an adsorbate by finite differences in our DFT code (111 atoms): 838 s on 16 vCPUs (Intel Xeon)."]}